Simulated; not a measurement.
{"formula": "CaSn3S4", "space_group": "Pm", "property": "piezoelectric response", "method": {"name": "r²SCAN+rVV10, from the Berry phases and stresses of strained cells, the Born charges and the vibrations at Γ, at 0 K, with the response to a field in r²SCAN", "program": "dft", "known_error": "In our tests of r²SCAN on three crystals like wurtzite, d₃₃ was 2 to 20% from the measured one, and a soft crystal's coefficients, or those whose electrons' and atoms' parts largely cancel, can be much further off."}, "notes": ["The coefficients are the independent ones of one domain, in Voigt's notation, with x along a and y in the plane of a and b. e is for a held strain, and d for a free crystal. Both change sign in the inverted crystal.", "The values leave out spin–orbit coupling."], "caution": "Some of these results are doubtful; see the notes after them.", "structure": {"cell": {"a": 4.204, "b": 4.015, "c": 11.444, "beta": 95.91}, "sites": [["Ca", "1a", 0, 0, 0], ["Sn", "1a", 0.1316, 0, 0.5137], ["Sn", "1b", 0.4754, 0.5, 0.745], ["Sn", "1b", 0.6082, 0.5, 0.2507], ["S", "1a", 0.1772, 0, 0.2558], ["S", "1a", 0.8878, 0, 0.7561], ["S", "1b", 0.4915, 0.5, 0.9761], ["S", "1b", 0.7225, 0.5, 0.4786]], "relaxed_in": "r²SCAN+rVV10", "starting_structure": "a calculated one from the Open Quantum Materials Database"}, "values": {"largest_longitudinal_e_C_per_m2": 0.98, "largest_longitudinal_d_pC_per_N": 32.5, "largest_shear_d_pC_per_N": 69.5, "size_of_hydrostatic_d_pC_per_N": 5.2, "largest_longitudinal_g_mV_m_per_N": 108, "largest_thickness_coupling_k2_percent": 5.3, "largest_shear_thickness_coupling_k2_percent": 10.5, "largest_clamped_film_e31f_C_per_m2": 1.06, "largest_harvesting_figure_GPa": 2.9, "e_C_per_m2": {"e11": -0.87, "e12": 0.07, "e13": 0.08, "e15": -0.57, "e24": -0.66, "e26": -0.34, "e31": 0.28, "e32": -0.11, "e33": -0.35, "e35": 0.09}, "d_pC_per_N": {"d11": -23.7, "d12": 11.3, "d13": 7.4, "d15": -58.1, "d24": -62.7, "d26": -6.6, "d31": 9.1, "d32": -4.6, "d33": -5.7, "d35": 12.7}, "elastic_constants_GPa": {"C11": 64.8, "C12": 41.1, "C13": 19.7, "C22": 91.0, "C23": 16.8, "C33": 92.1, "C44": 10.5, "C55": 11.2, "C66": 49.9, "C15": -1.0, "C25": 1.8, "C35": 5.5, "C46": 0.2}}, "ground_state": {"method": "r²SCAN+rVV10", "program": "dft", "energy_above_hull_meV_per_atom": 56, "magnetic_order": "none"}, "notes_on_the_results": {"notes": ["The longitudinal e is largest in size along (x, y, z) = (0.97, 0.00, 0.25), at −0.98 C/m². Of that, −0.01 comes from the electrons with the atoms held, and −0.97 from the atoms' shifts, which follow the vibration at 155 cm⁻¹ (74% S and 24% Sn, by kinetic energy).", "A plate's most nearly longitudinal thickness vibration has a coupling k² of up to 5.3%, with the plate's normal along (x, y, z) = (0.93, 0.00, 0.37). Along it, the static permittivity with the cell held is 30.1, and the stiffness against stretching is 60 GPa. A shear thickness vibration's k² is up to 10.5%, with the normal along (x, y, z) = (−0.85, 0.51, 0.17). Its motion is along (x, y, z) = (0.16, 0.10, 0.98), with an e of 0.70 C/m² in size and a stiffness at zero field of 11.0 GPa. The static permittivity along that normal is 42.8.", "In a film that its substrate holds in the plane, the transverse coefficient e₃₁,f, which is the charge on its faces for a stretch in the plane, is up to 1.06 C/m² in size, with the film's normal along (x, y, z) = (−0.67, 0.52, 0.53). With that normal, e₃₁,f is +1.06 C/m² for a stretch along (x, y, z) = (0.55, −0.15, 0.82), against +0.11 for one across that. Of the +1.06, +0.16 comes from the electrons with the atoms held, and +0.90 from the atoms' shifts, to which the vibration at 155 cm⁻¹ (74% S and 24% Sn, by kinetic energy) gives +0.56. The harvesting figure e₃₁,f²/ε is up to 2.9 GPa, with the normal along (x, y, z) = (0.92, 0.30, 0.23), where e₃₁,f is 0.97 C/m² in size and the film's relative permittivity is 36.2.", "In size, the largest longitudinal d is 32.5 pC/N, along (x, y, z) = (0.94, 0.00, 0.33). The largest voltage coefficient g of a plate with electrodes on its faces, which is d over the free crystal's permittivity, both along its normal, is 108 mV m/N, along (x, y, z) = (0.90, 0.00, 0.43). The largest shear coefficient of any cut is 69.5 pC/N in size, with the field along (x, y, z) = (−0.88, 0.43, 0.20), and the shear in a plane that contains the field. The hydrostatic coefficient, which is the polarisation that an equal pressure on all sides gives, is 5.2 pC/N in size.", "A run warned that its k-mesh is coarse for the Berry phase, since the states at two neighbouring points overlap by only 0.77. So e and the figures that follow from it may be off, by an amount that we haven't tested.", "The remaining notes are on the crystal's structure and ground state.", "At its size, the gap in r²SCAN+rVV10 is typically 20 to 40% too narrow, by our tests, and can be under half the real one."]}, "run_times": {"this_property": ["r²SCAN+rVV10 finite-difference Γ-point phonons with their ground state (8 atoms, 196 k-points): 97 s on 16 vCPUs (AMD EPYC).", "r²SCAN DFPT permittivity and Born charges with their ground state (8 atoms, 196 k-points, 432-point k-mesh for the density and further k-points of its own for the field's response): 2.8 min on 16 vCPUs (AMD EPYC).", "r²SCAN+rVV10 single point with Berry-phase polarisation, 9 runs (8 atoms, 484 k-points): 17 to 44 s each on 16 vCPUs (Intel Xeon), summing to 4.2 min.", "Together these used 2.3 vCPU-hours."]}}